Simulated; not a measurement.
{"formula": "Mg3HgO4", "space_group": "Pmn2_1", "property": "Raman spectrum", "method": {"name": "harmonic modes at Γ, from force constants, Born charges and Raman tensors by perturbation theory in r²SCAN, with Placzek's formula for a powder's areas at 532 nm and 300 K, off resonance", "program": "The DFT code, with our own scripts for the modes, their symmetries and their areas", "known_error": "In our tests on 40 insulators, half of 110 measured Raman lines were met within 1.4%, and nine in ten within 7%; the line of largest area was the one that is measured strongest in 8 of 10 crystals (whose spectra we took from memory), and no efficiency was set against a measured one."}, "notes": ["Strongest means of largest area. Widths aren't calculated, and a narrow line may stand taller.", "Only a few kinds of bond are examined in naming a mode's motion, so it may also stretch others.", "Stability away from Γ wasn't calculated.", "The values leave out spin–orbit coupling.", "The remaining notes are on the crystal's structure and ground state.", "The gap in r²SCAN is typically 20 to 30% too narrow, by our tests."], "caution": "Some of these results are doubtful; see the notes after them.", "structure": {"cell": {"a": 6.709, "b": 5.802, "c": 5.372}, "sites": [["Mg", "2a", 0, 0.1748, 0], ["Mg", "4b", 0.2488, 0.6645, 0.9991], ["Hg", "2a", 0, 0.8349, 0.4976], ["O", "2a", 0, 0.2065, 0.3661], ["O", "2a", 0, 0.8409, 0.9268], ["O", "4b", 0.225, 0.3499, 0.8647]], "relaxed_in": "r²SCAN", "starting_structure": "a calculated one from the Alexandria database"}, "values": {"lines_allowed_by_symmetry": 45, "strongest_line_cm-1": 453, "strongest_line_percent_of_area": 42, "strongest_line_efficiency_1e-9_per_cm_per_sr": 250, "total_efficiency_1e-9_per_cm_per_sr": 590, "lines": [{"frequency_cm-1": 55, "symmetry": "A2", "area_percent_of_strongest": 7, "kinetic_energy_and_motion": "Hg 92%"}, {"frequency_cm-1": 59, "symmetry": "A1", "area_percent_of_strongest": 4, "kinetic_energy_and_motion": "Hg 94%"}, {"frequency_cm-1": 65, "symmetry": "B2", "area_percent_of_strongest": "<1", "kinetic_energy_and_motion": "Hg 97%"}, {"frequency_cm-1": 104, "symmetry": "B1", "area_percent_of_strongest": 1, "kinetic_energy_and_motion": "Mg 38%, Hg 36%, O 26%"}, {"frequency_cm-1": 114, "symmetry": "A1", "area_percent_of_strongest": 2, "kinetic_energy_and_motion": "Hg 40%, Mg 34%, O 27%"}, {"frequency_cm-1": 119, "symmetry": "B2", "area_percent_of_strongest": "<1", "kinetic_energy_and_motion": "Hg 38%, Mg 36%, O 26%"}, {"frequency_cm-1": 141, "symmetry": "A2", "area_percent_of_strongest": 3, "kinetic_energy_and_motion": "Mg 61%, O 39%"}, {"frequency_cm-1": 179, "symmetry": "A1", "area_percent_of_strongest": 1, "kinetic_energy_and_motion": "Mg 60%, O 38%"}, {"frequency_cm-1": 203, "symmetry": "A2", "area_percent_of_strongest": "<1", "kinetic_energy_and_motion": "Mg 65%, O 35%"}, {"frequency_cm-1": 207, "symmetry": "B2", "area_percent_of_strongest": 2, "kinetic_energy_and_motion": "Mg 63%, O 36%"}, {"frequency_cm-1": 213, "symmetry": "B1", "area_percent_of_strongest": "<1", "kinetic_energy_and_motion": "Mg 64%, O 35%"}, {"frequency_cm-1": 261, "symmetry": "A2", "area_percent_of_strongest": 2, "kinetic_energy_and_motion": "Mg 57%, O 38%"}, {"frequency_cm-1": 295, "symmetry": "B1", "area_percent_of_strongest": "<1", "kinetic_energy_and_motion": "Mg 69%, O 30%"}, {"frequency_cm-1": 301, "symmetry": "A1", "area_percent_of_strongest": 5, "kinetic_energy_and_motion": "Mg 63%, O 36%"}, {"frequency_cm-1": 304, "symmetry": "A2", "area_percent_of_strongest": 3, "kinetic_energy_and_motion": "Mg 75%, O 24%"}, {"frequency_cm-1": 314, "symmetry": "B2", "area_percent_of_strongest": "<1", "kinetic_energy_and_motion": "O 69%, Mg 30%"}, {"frequency_cm-1": 340, "symmetry": "B1", "area_percent_of_strongest": 3, "kinetic_energy_and_motion": "Mg 49%, O 48%"}, {"frequency_cm-1": 348, "symmetry": "B2", "area_percent_of_strongest": "<1", "kinetic_energy_and_motion": "O 51%, Mg 49%"}, {"frequency_cm-1": 353, "symmetry": "A1", "area_percent_of_strongest": 14, "kinetic_energy_and_motion": "O 55%, Mg 42%"}, {"frequency_cm-1": 360, "symmetry": "A1", "area_percent_of_strongest": 46, "kinetic_energy_and_motion": "O 82%, Mg 17%"}, {"frequency_cm-1": 373, "symmetry": "A2", "area_percent_of_strongest": 6, "kinetic_energy_and_motion": "O 85%"}, {"frequency_cm-1": 378, "symmetry": "B2", "area_percent_of_strongest": "<1", "kinetic_energy_and_motion": "Mg 65%, O 34%"}, {"frequency_cm-1": 396, "symmetry": "A1", "area_percent_of_strongest": 1, "kinetic_energy_and_motion": "Mg 90%"}, {"frequency_cm-1": 402, "symmetry": "B2", "area_percent_of_strongest": 3, "kinetic_energy_and_motion": "O 82%, Mg 17%"}, {"frequency_cm-1": 414, "symmetry": "B1", "area_percent_of_strongest": 4, "kinetic_energy_and_motion": "Mg 58%, O 42%"}, {"frequency_cm-1": 418, "symmetry": "A1", "area_percent_of_strongest": 7, "kinetic_energy_and_motion": "Mg 55%, O 45%"}, {"frequency_cm-1": 422, "symmetry": "B2", "area_percent_of_strongest": "<1", "kinetic_energy_and_motion": "Mg 81%, O 19%"}, {"frequency_cm-1": 453, "symmetry": "A1", "area_percent_of_strongest": 100, "kinetic_energy_and_motion": "O 89%"}, {"frequency_cm-1": 482, "symmetry": "B1", "area_percent_of_strongest": 1, "kinetic_energy_and_motion": "O 92%; stretches Mg–O"}, {"frequency_cm-1": 498, "symmetry": "A2", "area_percent_of_strongest": 2, "kinetic_energy_and_motion": "O 64%, Mg 36%; stretches Mg–O"}, {"frequency_cm-1": 502, "symmetry": "B2", "area_percent_of_strongest": "<1", "kinetic_energy_and_motion": "O 72%, Mg 28%"}, {"frequency_cm-1": 512, "symmetry": "B1", "area_percent_of_strongest": "<1", "kinetic_energy_and_motion": "O 72%, Mg 28%; stretches Mg–O"}, {"frequency_cm-1": 514, "symmetry": "B2", "area_percent_of_strongest": "<1", "kinetic_energy_and_motion": "O 63%, Mg 37%; stretches Mg–O"}, {"frequency_cm-1": 519, "symmetry": "A1", "area_percent_of_strongest": 4, "kinetic_energy_and_motion": "O 79%, Mg 21%; stretches Mg–O"}, {"frequency_cm-1": 522, "symmetry": "A1", "area_percent_of_strongest": 5, "kinetic_energy_and_motion": "O 73%, Mg 27%; stretches Mg–O"}, {"frequency_cm-1": 525, "symmetry": "A2", "area_percent_of_strongest": "<1", "kinetic_energy_and_motion": "O 65%, Mg 35%; stretches Mg–O"}, {"frequency_cm-1": 525, "symmetry": "B1", "area_percent_of_strongest": 2, "kinetic_energy_and_motion": "O 66%, Mg 34%; stretches Mg–O"}, {"frequency_cm-1": 533, "symmetry": "A2", "area_percent_of_strongest": "<1", "kinetic_energy_and_motion": "O 73%, Mg 27%; stretches Mg–O"}, {"frequency_cm-1": 536, "symmetry": "B2", "area_percent_of_strongest": "<1", "kinetic_energy_and_motion": "O 73%, Mg 27%; stretches Mg–O"}, {"frequency_cm-1": 537, "symmetry": "A1", "area_percent_of_strongest": 2, "kinetic_energy_and_motion": "O 74%, Mg 26%; stretches Mg–O"}, {"frequency_cm-1": 539, "symmetry": "B2", "area_percent_of_strongest": "<1", "kinetic_energy_and_motion": "O 80%, Mg 20%; stretches Mg–O"}, {"frequency_cm-1": 546, "symmetry": "B1", "area_percent_of_strongest": "<1", "kinetic_energy_and_motion": "O 70%, Mg 30%; stretches Mg–O"}, {"frequency_cm-1": 549, "symmetry": "A2", "area_percent_of_strongest": "<1", "kinetic_energy_and_motion": "O 71%, Mg 29%; stretches Mg–O"}, {"frequency_cm-1": 552, "symmetry": "A1", "area_percent_of_strongest": "<1", "kinetic_energy_and_motion": "O 70%, Mg 30%; stretches Mg–O"}, {"frequency_cm-1": 578, "symmetry": "B2", "area_percent_of_strongest": "<1", "kinetic_energy_and_motion": "O 74%, Mg 26%; stretches Mg–O"}], "optical_modes_by_where_symmetry_allows_them": {"Raman": "10A2", "Raman and infrared": "13A1 + 9B1 + 13B2"}, "mean_electronic_permittivity": 3.81}, "ground_state": {"method": "r²SCAN", "program": "dft", "energy_above_hull_meV_per_atom": 128, "magnetic_order": "none"}, "notes_on_the_results": {"notes": ["In the vibration at 453 cm⁻¹, with the largest move of an atom taken as 0.1 Å, the first-order changes of length include −0.01 to +0.08 Å for Mg–O (1.96 to 2.00 Å long, and changing most at 1.98) and −0.10 to −0.03 Å for Hg–O (2.25 to 2.31 Å long, and changing most at 2.25).", "For the three strongest lines, the sites with at least 15% of the kinetic energy are: O3 (60%) and O1 (24%) in the A1 line at 453 cm⁻¹; O2 (76%) in the A1 line at 360 cm⁻¹; O1 (42%), Mg2 (24%) and Mg1 (18%) in the A1 line at 353 cm⁻¹. An element's sites are numbered in the structure's order.", "With a least direct gap of only 1.73 eV in r²SCAN, the Raman strengths are rough, and in our test a gap of 1.2 eV gave ZnO the wrong strongest line. They grow fast as a gap narrows, so any error in the gap shows in them, and a laser of 2.33 eV that is near the real gap, or above it, gives other strengths, by resonance.", "Polar modes are given at their transverse frequencies, with only the Raman area that is scattered within about 15 cm⁻¹ of those. Their longitudinal and oblique waves scatter at other frequencies, up to 662 cm⁻¹, and are left out of the lines, the total and the shares."]}, "run_times": {"this_property": ["r²SCAN DFPT Γ-point phonons, permittivity and Born charges with their ground state (16 atoms, 72 k-points, further k-points of its own for the field's response): 7 s on one H100 GPU.", "r²SCAN DFPT Raman tensors and χ⁽²⁾ with their ground state (16 atoms, 80 k-points, 294-point k-mesh for the density and further k-points of its own for the field's response): 7.5 min on 16 vCPUs (Intel Xeon).", "Together these used 2.0 vCPU-hours and 7 s of an H100."]}}